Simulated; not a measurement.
{"formula": "Ir3AuZn4", "space_group": "I4/mmm", "property": "optical response and colour of a metal", "method": {"name": "r²SCAN", "program": "dft", "known_error": "In our tests on 21 metals, its reflectance near 633 nm missed the measured one by 4 percentage points in the median, but by 19 to 28 in copper, TiN and AuAl₂, and in an earlier test by 38 in VN."}, "notes": ["The spectrum is that of independent particles, without local fields or spin–orbit coupling. The free electrons' damping isn't calculated, but taken as 0.1 eV. The transitions between bands are smeared by 0.1 eV, and their lifetimes, which would smooth peaks and dips, are left out.", "A reflectance is a flat surface's at normal incidence, and the colour is that of its mirror reflection in daylight. They and ε are means over polarisations. The film is free-standing and has that mean ε, and the sunlight is AM1.5G. The sphere is far smaller than the wavelength, and a value for a range is a mean over photon energy.", "The lowest plasmon is taken as the first energy at which ε₁ rises through zero with an ε₂ under 2, or under 5 if that zero is sharp. The strongest peak of energy loss can lie far higher. Over 8 eV ε₁ often grazes zero, so the plasmon can be many eV wide, and another zero could have counted. Its energy hasn't been tested against measurement."], "structure": {"cell": {"a": 4.289, "c": 12.113}, "sites": [["Ir", "2a", 0, 0, 0], ["Ir", "4e", 0, 0, 0.2469], ["Au", "2b", 0, 0, 0.5], ["Zn", "8g", 0, 0.5, 0.1294]], "relaxed_in": "r²SCAN", "starting_structure": "a calculated one from the Alexandria database"}, "values": {"unscreened_plasma_energy_of_free_electrons_eV": 5.71, "least_unscreened_plasma_energy_over_polarisations_eV": 5.45, "polarisation_of_plasmon_and_onset": "none, as they are those of the mean ε", "lowest_plasmon_eV": 19.29, "interband_onset_eV": null, "reflectance_percent": {"450 nm": 54, "550 nm": 55, "633 nm": 57, "650 nm": 58}, "permittivity_at_633_nm": {"ε1": -4.1, "ε2": 19}, "interband_ε2": {"0.5 eV": 43, "0.75 eV": 31, "1 eV": 26, "1.25 eV": 26, "1.5 eV": 25, "2 eV": 18, "3 eV": 11, "5 eV": 8.0}, "plasmonic_quality_−ε1/ε2_at_633_nm": 0.22, "colour_CIELAB": {"L*": 79, "a*": 0, "b*": 2, "C*": 2}, "sunlight_absorbed_by_an_opaque_piece_percent": 39, "daylight_through_a_10_nm_film_percent": 25, "width_of_hyperbolic_range_eV": 0.0, "absorption_of_a_small_sphere_in_water_um2_per_um3": {"400 to 700 nm": 18, "700 to 1350 nm": 5.4}, "mean_interband_ε2_from_800_to_2500_nm": 29}, "ground_state": {"method": "r²SCAN", "program": "dft", "energy_above_hull_meV_per_atom": 29, "magnetic_order": "none"}, "notes_on_the_results": {"notes": ["The free electrons' plasma energy is 5.71 eV (5.8 across c and 5.4 along c). The mean ε₁ first rises through zero at 3.80 eV, but with an ε₂ of 8.2 that is too damped to count as a plasmon. The lowest zero that is sharp, or has little loss, is the plasmon at 19.29 eV.", "Up to 8 eV, the mean ε₂ of the transitions between bands has local peaks of 44 at 0.5 eV and 8.1 at 5.1 eV. It is already over 1 at 0.3 eV, the lowest energy that is looked at, so no onset is given. A clear window, in which it stays under 1 just above the plasmon, is looked for only where the plasmon lies under 5 eV.", "At 633 nm, depending on the polarisation, it reflects 59% across c and 54% along c, a contrast of 5 points.", "The absorption of a small sphere of it in water has no strong, clear peak between 0.5 and 5 eV, but rises to 46 μm² per μm³ by 5 eV. The sphere's plasmon needs ε₁ near −3.5 and a small ε₂.", "From 4.13 eV to 4.75 eV, ε₁ is negative for one polarisation and positive for another, and that is the widest of several such stretches. But to count as hyperbolic it has to be larger in size than ε₂ in both, and no such range is 0.05 eV wide. Within that stretch it comes nearest at 4.40 eV, where ε is 1.4 + 6.1i across c and −0.80 + 8.7i along c."]}, "run_times": {"this_property": ["r²SCAN single point with independent-particle optics (8 atoms, 512 k-points, 111 bands, k·p interpolation between the k-points): 72 s on 4 vCPUs (AMD EPYC)."]}}